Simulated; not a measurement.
{"formula": "TiCoRuAl", "space_group": "F-43m", "property": "effective masses", "method": {"name": "r²SCAN without spin–orbit coupling or phonons, as the bare bands' conductivity masses, averaged over each edge's carriers at 300 K", "program": "The DFT code and BoltzTraP2 26.3.1", "known_error": "We have no test on the edges of a gap that may lie between d levels, whose masses depend strongly on the functional."}, "notes": ["The distance to the next band is the least at one k-point, among the states within 0.1 eV of the edge.", "Coordinates of k are in the reciprocal axes of the conventional cell.", "The remaining notes are on the crystal's structure and ground state.", "In an intermetallic compound, boride, carbide or silicide of a transition metal, the gap in r²SCAN can be too wide as well as too narrow."], "caution": "Some of these results are doubtful; see the notes after them.", "structure": {"cell": {"a": 5.917}, "sites": [["Ti", "4a", 0, 0, 0], ["Co", "4c", 0.25, 0.25, 0.25], ["Ru", "4d", 0.75, 0.75, 0.75], ["Al", "4b", 0.5, 0.5, 0.5]], "relaxed_in": "r²SCAN", "starting_structure": "a calculated one, made by putting other elements into a structure from the Materials Project or the Crystallography Open Database and relaxing it with the learned potential PET-OMat"}, "values": {"electron_mass_mₑ": 0.45, "electron_density_of_states_mass_mₑ": 3.9, "effective_density_of_conduction_states_at_300_K_per_cm3": 1.9e+20, "conduction_bottom_at": "near k = (0.45, 0, 0)", "distance_to_the_next_conduction_band_eV": 0.0, "hole_mass_mₑ": 0.28, "hole_density_of_states_mass_mₑ": 0.81, "effective_density_of_valence_states_at_300_K_per_cm3": 1.8e+19, "valence_top_at": "Γ", "distance_to_the_next_valence_band_eV": 0.0}, "ground_state": {"method": "r²SCAN", "program": "dft", "energy_above_hull_meV_per_atom": 0, "magnetic_order": "none"}, "notes_on_the_results": {"notes": ["The conduction band comes within 0.02 eV of its bottom at Γ too.", "Three bands meet at the valence top.", "The gap of these bands, 0.15 eV, is well under HSE06's with spin–orbit coupling, 0.80, but HSE06 can overstate the gaps of such compounds, so either may be the nearer."]}, "run_times": {"this_property": ["r²SCAN single point with band energies, 7 runs (4 atoms, 432 k-points): from 4 s (bands at 2 k-points) to 10 s (bands at 320 k-points) on 4 vCPUs (AMD EPYC), summing to 49 s.", "BoltzTraP2, band interpolation and Boltzmann transport (4 atoms, 5 bands, 641 irreducible k-points): 42 s on 4 vCPUs (AMD EPYC).", "Together these used 6.1 vCPU-minutes."]}}